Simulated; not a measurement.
{"formula": "Hf2TaC2", "space_group": "C2/c", "property": "orbital make-up of the electronic states", "method": {"name": "r²SCAN, with Löwdin's projections of the states", "program": "our DFT code", "known_error": "In our tests on 61 crystals, our DFT code and VASP agreed within 0.05 eV on a centre and 1 point on a share nine times in ten, but another choice of orbitals often changes a share by 10 to 60% of itself, and typically moves a centre by 0.1 eV, or by 0.3 for an early metal's d and 0.7 for a metal's p."}, "notes": ["Our DFT code projects the states on free atoms' orbitals, made orthogonal by Löwdin's method, and our own script averages over energy, so counts and shares are approximate.", "A shell's centre is the mean energy of the middle 80% of its filled states, over all its element's atoms, and its marks are the means around their 10% and 90% points. Its count includes its share of the bonds, so a formally empty shell has one too.", "Energies are from the Fermi level, and states are counted down to −17 eV. A shell may have gaps between its marks, so its centre is a mean and needn't be a level. Weight in a distant band can pull a mark far out, and the centre too.", "Densities of states are of both spins, and are converged to about 5%, except beside narrow peaks and in dips. Those at the Fermi level are averaged over about 0.1 eV, so beside a steep edge they take in its tail.", "The rest of the states lies in shells that aren't named, such as most elements' outer s, or in no orbital, as between the atoms. Most metals' empty p shells aren't projected on, so their neighbours' counts and shares take in part of that weight.", "These states are calculated without spin–orbit coupling, which would split Hf 5d and Ta 5d."], "structure": {"cell": {"a": 5.53, "b": 9.81, "c": 5.527, "beta": 107.91}, "sites": [["Hf", "4e", 0, 0.0757, 0.25], ["Hf", "4e", 0, 0.7532, 0.25], ["Ta", "4e", 0, 0.4379, 0.25], ["C", "8f", 0.2424, 0.4172, 0.0004]], "relaxed_in": "r²SCAN", "starting_structure": "a calculated one from the Alexandria database"}, "values": {"filled_shells": {"Hf 5d": {"electrons_per_atom": 2.9, "centre_eV": -2.99, "lower_mark_eV": null, "upper_mark_eV": -0.6}, "Ta 5d": {"electrons_per_atom": 3.7, "centre_eV": -3.35, "lower_mark_eV": null, "upper_mark_eV": -0.7}, "C 2p": {"electrons_per_atom": 3.3, "centre_eV": -3.95, "lower_mark_eV": -5.9, "upper_mark_eV": -2.4}}, "states_at_the_fermi_level_per_eV_per_atom": 0.32, "mean_states_per_eV_per_atom_in_ranges_from_the_fermi_level": {"−1.5 to 0 eV": 0.41, "−0.3 to 0 eV": 0.35, "0 to 0.3 eV": 0.31, "0 to 1.5 eV": 0.37}, "shares_at_the_fermi_level_percent": {"Hf 5d": 52, "Ta 5d": 32, "C 2p": 12, "the rest": 4}, "states_at_the_fermi_level_per_eV_per_atom_of_its_element": {"Hf 5d": 0.41, "Ta 5d": 0.51, "C 2p": 0.091}}, "ground_state": {"method": "r²SCAN", "program": "our DFT code", "energy_above_hull_meV_per_atom": 79, "magnetic_order": "none"}, "notes_on_the_results": {"notes": ["Part of Hf 5d lies far down, among the s bands, which pull its lower mark down to −8.8 eV, so that isn't given as a value.", "Part of Ta 5d lies far down, among the s bands, which pull its lower mark down to −8.6 eV, so that isn't given as a value.", "Within 1.5 eV of the Fermi level the density of states, per eV and atom and averaged over about 0.1 eV, is highest (0.62) at the lower end of that range. Within 1.5 eV of the Fermi level it is lowest (0.31) at +0.10 eV."]}, "run_times": {"this_property": ["Our DFT code, r²SCAN single point with density of states (10 atoms, 448 k-points, 2,548-point k-mesh for the density of states): 48 s on 16 vCPUs (AMD EPYC)."]}}